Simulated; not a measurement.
{"formula": "Cu2FeSnS4", "space_group": "I-42m", "property": "infrared spectrum", "method": {"name": "r²SCAN, from the harmonic vibrations at Γ and the Born charges, with those charges from Berry phases, and with the electronic permittivity in PBEsol+U (U = 3.5 eV on Fe)", "program": "dft", "known_error": "In our tests of r²SCAN on 200 measured infrared and Raman lines of 41 crystals, half of the frequencies were within 1.6% and nine in ten within 7%, soft ones worst, but no intensity was compared with a measurement; none of those tests was on a magnet."}, "notes": ["By symmetry, the optical modes are 2A1 + 2B1, seen in Raman spectra alone; 4B2 + 6E, seen in both Raman and infrared spectra; and A2, seen in neither.", "Only a few kinds of bond are examined in naming a mode's motion, so it may also stretch others.", "The magnetic order has less symmetry than the atoms, and the modes are averaged over its domains, so any splitting that it causes is left out.", "The lines are at their harmonic, transverse frequencies. Stability away from Γ wasn't calculated. Intensities are areas, averaged over directions and for a mole of the formula as it's written. A relative one has the largest as 100, and is null where symmetry forbids the line. Brackets give the direction of the field that is absorbed. Only the main shares of the kinetic energy are given.", "The values leave out spin–orbit coupling.", "The remaining notes are on the crystal's structure and ground state.", "r²SCAN can choose the wrong magnetic order, or give one to a crystal that really has none."], "caution": "Some of these results are doubtful; see the notes after them.", "structure": {"cell": {"a": 5.448, "c": 10.623}, "sites": [["Cu", "4d", 0, 0.5, 0.25], ["Fe", "2a", 0, 0, 0], ["Sn", "2b", 0, 0, 0.5], ["S", "8i", 0.2391, 0.2391, 0.1321]], "relaxed_in": "r²SCAN", "starting_structure": "a measured one from the Crystallography Open Database"}, "values": {"infrared_active_lines": 10, "strongest_line_cm-1": 325, "its_intensity_km_per_mol": 484, "total_intensity_km_per_mol": 1268, "highest_polar_longitudinal_frequency_cm-1": 339, "lines": [{"frequency_cm-1": 82, "symmetry": "E (⊥ c)", "relative_intensity": 0, "raman_active": true, "kinetic_energy": "Cu 48%, Sn 26%, S 16%"}, {"frequency_cm-1": 83, "symmetry": "B1", "relative_intensity": null, "raman_active": true, "kinetic_energy": "Cu 91%"}, {"frequency_cm-1": 97, "symmetry": "B2 (∥ c)", "relative_intensity": 0, "raman_active": true, "kinetic_energy": "Sn 45%, Fe 35%, S 19%"}, {"frequency_cm-1": 103, "symmetry": "E (⊥ c)", "relative_intensity": 0, "raman_active": true, "kinetic_energy": "Cu 62%"}, {"frequency_cm-1": 152, "symmetry": "B2 (∥ c)", "relative_intensity": 0, "raman_active": true, "kinetic_energy": "Cu 68%", "motion": "stretches Cu–S"}, {"frequency_cm-1": 167, "symmetry": "E (⊥ c)", "relative_intensity": 3, "raman_active": true, "kinetic_energy": "Cu 36%, Fe 36%, Sn 19%"}, {"frequency_cm-1": 246, "symmetry": "E (⊥ c)", "relative_intensity": 58, "raman_active": true, "kinetic_energy": "S 74%, Cu 21%", "motion": "stretches Cu–S"}, {"frequency_cm-1": 277, "symmetry": "A1", "relative_intensity": null, "raman_active": true, "kinetic_energy": "S 100%"}, {"frequency_cm-1": 279, "symmetry": "A2", "relative_intensity": null, "raman_active": false, "kinetic_energy": "S 100%", "motion": "stretches Cu–S"}, {"frequency_cm-1": 289, "symmetry": "B1", "relative_intensity": null, "raman_active": true, "kinetic_energy": "S 91%", "motion": "stretches Cu–S"}, {"frequency_cm-1": 302, "symmetry": "B2 (∥ c)", "relative_intensity": 69, "raman_active": true, "kinetic_energy": "S 57%, Fe 35%", "motion": "stretches Fe–S"}, {"frequency_cm-1": 305, "symmetry": "E (⊥ c)", "relative_intensity": 18, "raman_active": true, "kinetic_energy": "S 75%, Fe 23%", "motion": "stretches Fe–S"}, {"frequency_cm-1": 312, "symmetry": "A1", "relative_intensity": null, "raman_active": true, "kinetic_energy": "S 100%"}, {"frequency_cm-1": 325, "symmetry": "E (⊥ c)", "relative_intensity": 100, "raman_active": true, "kinetic_energy": "S 82%, Sn 17%"}, {"frequency_cm-1": 335, "symmetry": "B2 (∥ c)", "relative_intensity": 12, "raman_active": true, "kinetic_energy": "S 85%"}]}, "ground_state": {"method": "r²SCAN", "program": "dft", "energy_above_hull_meV_per_atom": 21, "magnetic_order": "antiferromagnetic"}, "notes_on_the_results": {"notes": ["HSE06 gave no electronic permittivity. The response to a field didn't converge with the k-points of our usual mesh, and no finer one was run. So PBEsol stood in for HSE06, with a U of 3.5 eV on Fe. In our tests PBEsol+U's value was 8 to 34% above HSE06's in seven magnets, and 81% in one with a narrow gap, so it doesn't compare well with another crystal's in HSE06.", "The Born charges, as means over directions and each element's atoms, are 0.71 for Cu, 1.45 for Fe, 3.03 for Sn and −1.48 for S. A line's dipole needn't follow from the mean Born charges, since their principal values run from 1.20 to 1.97 for Fe and from −2.08 to −0.96 for S.", "The remaining notes are on the crystal's structure and ground state.", "Without a U, the gap in r²SCAN of a compound with moments on an open d shell can be several times too narrow."]}, "run_times": {"this_property": ["r²SCAN finite-difference Γ-point phonons with their ground state (16 atoms, 128 k-points, spin-polarised): 29 min on 16 vCPUs (Intel Xeon).", "r²SCAN single point with Berry-phase polarisation, 18 runs (16 atoms, 180 k-points, spin-polarised): 1.7 to 5.3 min each on 16 vCPUs, summing to 60 min.", "HSE06 single point (16 atoms, 36 k-points, spin-polarised): 97 s on 16 vCPUs (AMD EPYC).", "HSE06 DFPT permittivity and Born charges with their ground state (16 atoms, 36 k-points, spin-polarised): 46 min on 32 vCPUs (AMD EPYC).", "PBEsol+U single point, 5 runs (16 atoms, spin-polarised): from 10 s (16 k-points, light settings) to 49 s (128 k-points) on 4 vCPUs (AMD EPYC), summing to 2.0 min.", "PBEsol+U search for the lowest filling of the orbitals, 2 runs (16 atoms, 8 k-points, spin-polarised, light settings): 10 to 28 s each on 4 vCPUs (AMD EPYC).", "PBEsol+U single point with band energies (16 atoms, 128 k-points, bands at 76 k-points, spin-polarised): 42 s on 16 vCPUs (AMD EPYC).", "PBEsol+U single point with band energies (16 atoms, 128 k-points, bands at 4 k-points, spin-polarised): 48 s on 4 vCPUs (AMD EPYC).", "PBEsol+U DFPT permittivity and Born charges with their ground state, 2 runs (16 atoms, spin-polarised): 6.5 min (128 k-points, 1,024-point k-mesh for the field's response in a reduced basis) and 52 min (480 k-points) on 32 vCPUs.", "Together these used 80 vCPU-hours."]}}